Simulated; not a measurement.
{"formula": "BaPd4In2", "space_group": "I4/mcm", "property": "optical response and colour of a metal", "method": {"name": "r²SCAN", "program": "dft", "known_error": "In our tests on 21 metals, its reflectance near 633 nm missed the measured one by 4 percentage points in the median, but by 19 to 28 in copper, TiN and AuAl₂, and in an earlier test by 38 in VN."}, "notes": ["The spectrum is that of independent particles, without local fields or spin–orbit coupling. The free electrons' damping isn't calculated, but taken as 0.1 eV. The transitions between bands are smeared by 0.1 eV, and their lifetimes, which would smooth peaks and dips, are left out.", "A reflectance is a flat surface's at normal incidence, and the colour is that of its mirror reflection in daylight. They and ε are means over polarisations. The film is free-standing and has that mean ε, and the sunlight is AM1.5G. The sphere is far smaller than the wavelength, and a value for a range is a mean over photon energy.", "The lowest plasmon is taken as the first energy at which ε₁ rises through zero with an ε₂ under 2, or under 5 if that zero is sharp. The strongest peak of energy loss can lie far higher. Over 8 eV ε₁ often grazes zero, so the plasmon can be many eV wide, and another zero could have counted. Its energy hasn't been tested against measurement."], "values": {"unscreened_plasma_energy_of_free_electrons_eV": 4.03, "least_unscreened_plasma_energy_over_polarisations_eV": 3.6, "polarisation_of_plasmon_and_onset": "along c", "lowest_plasmon_eV": 18.25, "interband_onset_eV": null, "reflectance_percent": {"450 nm": 43, "550 nm": 50, "633 nm": 55, "650 nm": 55}, "permittivity_at_633_nm": {"ε1": -4.4, "ε2": 14}, "interband_ε2": {"0.5 eV": 53, "0.75 eV": 31, "1 eV": 26, "1.25 eV": 20, "1.5 eV": 18, "2 eV": 13, "3 eV": 10, "5 eV": 4.2}, "plasmonic_quality_−ε1/ε2_at_633_nm": 0.32, "colour_CIELAB": {"L*": 77, "a*": 2, "b*": 8, "C*": 8}, "sunlight_absorbed_by_an_opaque_piece_percent": 41, "daylight_through_a_10_nm_film_percent": 36, "width_of_hyperbolic_range_eV": 0.0, "absorption_of_a_small_sphere_in_water_um2_per_um3": {"400 to 700 nm": 23, "700 to 1350 nm": 6.6}, "mean_interband_ε2_from_800_to_2500_nm": 27}, "structure": {"cell": {"a": 8.302, "c": 8.506}, "sites": [["Ba", "4a", 0, 0, 0.25], ["Pd", "16l", 0.1447, 0.6447, 0.1634], ["In", "8h", 0.3497, 0.8497, 0]], "relaxed_in": "r²SCAN", "starting_structure": "a calculated one from the Alexandria database"}, "ground_state": {"method": "r²SCAN", "program": "dft", "energy_above_hull_meV_per_atom": 13, "magnetic_order": "none"}, "notes_on_the_results": {"notes": ["The free electrons' plasma energy is 4.03 eV (3.6 across c and 4.8 along c). The plasmon is given for light polarised along c, where the crystal conducts best. That polarisation's ε₁ first rises through zero at 5.72 eV, but with an ε₂ of 3.0 that is too damped to count as a plasmon. With such a loss a zero counts only if its width is under a fifth of its energy, and this one's width is 2.10 eV. The lowest zero that is sharp, or has little loss, is the plasmon at 18.25 eV.", "For light polarised along c, the ε₂ of the transitions between bands is already over 1 at 0.3 eV, the lowest energy that is looked at, so no onset is given. A clear window, in which it stays under 1 just above the plasmon, is looked for only where the plasmon lies under 5 eV.", "At 633 nm, depending on the polarisation, it reflects 53% across c and 59% along c, a contrast of 6 points.", "The absorption of a small sphere of it in water has no strong, clear peak between 0.5 and 5 eV, but rises to 94 μm² per μm³ by 5 eV. The sphere's plasmon needs ε₁ near −3.5 and a small ε₂.", "From 7.14 eV to 7.84 eV, ε₁ is negative for one polarisation and positive for another, and that is the widest of several such stretches. But to count as hyperbolic it has to be larger in size than ε₂ in both, and no such range is 0.05 eV wide. Within that stretch it comes nearest at 7.38 eV, where ε is −0.25 + 4.0i across c and 0.19 + 3.0i along c."]}, "run_times": {"this_property": ["r²SCAN single point with independent-particle optics (14 atoms, 6×6×6 k-mesh, 245 bands, k·p interpolation between the k-points): 4.0 min on 4 vCPUs (AMD EPYC)."]}}